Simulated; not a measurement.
{"formula": "NbFeCoIr", "space_group": "Pmmm", "property": "plasma frequency and Fermi velocity", "method": {"name": "r²SCAN", "program": "The DFT code and BoltzTraP2 26.3.1", "known_error": "In our tests on 28 metals, its plasma frequencies missed the measured ones by 13% in the median and were mostly too high, most of all in the magnets Fe and FeSn, at 1.7 and 2.6 times the measured."}, "notes": ["BoltzTraP2 interpolated the bands from 595 irreducible k-points. The sums over the Fermi surface are at 300 K, without spin–orbit coupling. The plasma frequency is Drude's, unscreened. All electrons are taken to have one mean free path λ, which isn't calculated. Correlations that make electrons heavier are left out.", "These are the figures of the magnetic order that is given, and can change much with that order.", "The remaining notes are on the crystal's structure and ground state.", "r²SCAN puts the magnetic metals Cr, Fe and Co too low in energy beside many of their compounds, so one that has been made can seem unstable, most of all where that element is among its competing phases.", "r²SCAN can give a metal moments that are too large, or that the real one lacks, and can choose the wrong order."], "values": {"plasma_frequency_eV": 4.48, "rms_fermi_velocity_1e5_m_per_s": 4.04, "resistivity_times_mean_free_path_1e-16_ohm_m2": 11.3, "lowest_plasma_frequency_eV": 4.25, "highest_plasma_frequency_eV": 4.8, "resistivity_times_mean_free_path_along_best_axis_1e-16_ohm_m2": 9.71, "resistivity_times_mean_free_path_along_worst_axis_1e-16_ohm_m2": 12.8, "spin_polarisation_of_current_percent": -45}, "structure": {"cell": {"a": 3.812, "b": 3.667, "c": 3.853}, "sites": [["Nb", "1a", 0, 0, 0], ["Fe", "1d", 0.5, 0, 0.5], ["Co", "1f", 0.5, 0.5, 0], ["Ir", "1g", 0, 0.5, 0.5]], "relaxed_in": "r²SCAN", "starting_structure": "a calculated one from the Alexandria database"}, "ground_state": {"method": "r²SCAN", "program": "dft", "energy_above_hull_meV_per_atom": 191, "magnetic_order": "ferromagnetic"}, "notes_on_the_results": {"notes": ["The plasma frequency is 4.80 eV along a, 4.38 along c and 4.25 along b, with a root mean square of 4.48.", "The resistivity times λ is 9.71 × 10⁻¹⁶ Ω m² along a, 11.7 along c and 12.8 along b, with a harmonic mean of 11.3.", "The mean plasma frequency is 2.35 eV for the majority spin and 3.82 eV for the minority spin, which add in squares. In these sums the two spins have 0.08 and 0.56 states per eV and atom, with root-mean-square velocities of 5.97 and 3.68 × 10⁵ m/s. With one relaxation time, the current's spin polarisation is 45%, in favour of the minority spin."]}, "run_times": {"this_property": ["r²SCAN single point with band energies, 3 runs (4 atoms, 3,744 k-points, spin-polarised): from 20 s (bands at 225 k-points) to 21 s (bands at 595 k-points) on 16 vCPUs (AMD EPYC), summing to 61 s.", "BoltzTraP2, band interpolation and Boltzmann transport, 2 runs (4 atoms, 12 bands): 12 s (225 irreducible k-points) and 15 s (595 irreducible k-points) on 4 vCPUs (AMD EPYC).", "Together these used 18 vCPU-minutes."]}}